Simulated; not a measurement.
{"formula": "CuSO4", "space_group": "P2_1/m", "property": "magnetic ground state among collinear orders", "method": {"name": "r²SCAN+rVV10", "program": "dft", "known_error": "On insulators without a U in our tests, it told rightly whether a magnet has a net moment or is an antiferromagnet in 124 of 135, missed measured ordered moments by 0.4 μB on average, and gave an order to 9 of 22 that really have none. Its competing phases and elements may have used any of our builds. Put on one zero, their energies agreed within 0.13 meV per atom in nine of ten, but about one magnetic run in fifty ended in another state."}, "notes": ["The moments are spins alone, and a site's is that within a sphere whose radius is about 0.4 of its atom's shortest bond.", "A label such as O3 counts that element's sites, in the structure's order.", "Without a U, the gap in r²SCAN+rVV10 of a compound with moments on an open d shell can be several times too narrow."], "caution": "Some of these results are doubtful; see the notes after them.", "structure": {"cell": {"a": 4.704, "b": 6.708, "c": 4.658, "beta": 86.74}, "sites": [["Cu", "2a", 0, 0, 0], ["S", "2e", 0.3633, 0.25, 0.1871], ["O", "2e", 0.225, 0.25, 0.8918], ["O", "2e", 0.6716, 0.25, 0.1614], ["O", "4f", 0.2462, 0.0636, 0.3181]], "relaxed_in": "r²SCAN+rVV10", "starting_structure": "a calculated one from the Open Quantum Materials Database"}, "values": {"magnetic_order": "antiferromagnetic", "kind_of_order_is_decided_in_this_method": true, "net_moment_μB_per_formula_unit": 0.0, "site_moments_μB": {"Cu": [0.65, -0.65], "O3": [0.06, -0.06]}, "list_of_orders": [{"order": "the ground state's order (spins opposed in all of the Cu–Cu pairs at 3.34 Å, none at 4.66 Å and all at 4.70 Å)", "energy_meV_per_magnetic_atom": -6.0}, {"order": "spins opposed in all of the Cu–Cu pairs at 3.34 Å, all at 4.66 Å and all at 4.70 Å", "energy_meV_per_magnetic_atom": -5.5}, {"order": "spins opposed in all of the Cu–Cu pairs at 3.34 Å, none at 4.66 Å and none at 4.70 Å", "energy_meV_per_magnetic_atom": -4.5}, {"order": "spins opposed in all of the Cu–Cu pairs at 3.34 Å, all at 4.66 Å and none at 4.70 Å", "energy_meV_per_magnetic_atom": -4.2}, {"order": "parallel spins", "energy_meV_per_magnetic_atom": 0}]}, "ground_state": {"method": "r²SCAN+rVV10", "program": "dft", "energy_above_hull_meV_per_atom": 103}, "notes_on_the_results": {"notes": ["By their coarse meshes of k-points, the list's energies can be several meV off.", "The crystal lies 103 meV per atom above another structure of this formula, a measured one (COD 9009830) in space group Pnma.", "Spins are opposed in all of the Cu–Cu pairs at 3.35 Å and in none at 4.66 Å. The spins form alternating (120) layers, 2.7 Å apart.", "This is the lowest state found from 13 collinear starts. The list's distances and energies, per Cu, are from rougher runs with fewer k-points, on the structure relaxed from parallel spins. With the two compared states relaxed and with the full k-points, this state lies 6.9 meV per Cu below parallel spins. The list leaves out further states, from −2.4 up."]}}